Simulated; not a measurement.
{"property": "hyperfine couplings of a paramagnetic defect, as ESR and ENDOR would see them", "host": "orthorhombic Si₂N₂O", "formula": "Si2N2O", "defect": "N on a site of O next to an interstitial H", "symbol": "N_O–H_i", "charge": 1, "spin_S": "1/2", "method": "Every coupling is calculated by DFT, and not measured, in the plane-wave PAW program VASP 6.6.1 (a patched build), with the tensors as in Szász, Hornos, Marsman and Gali (Phys. Rev. B 88, 075202). Each is under its method's name: the screened hybrid HSE06; DD-PBE0, an unscreened hybrid with a share of 1/ε∞ = 0.311 of exact exchange (with ε∞ from r²SCAN in our DFT code); the meta-GGA r²SCAN; or the GGA PBEsol. With less exact exchange a trapped carrier tends to spread further. The cell has 160 sites, on r²SCAN's lattice from our DFT code, with the Γ point alone, a cutoff of 400 eV and the PAW files H, N, O and Si_GW. The starting structure and the spin came from an earlier search over sites, shapes and spins, in r²SCAN and HSE06 in our DFT code. HSE06 relaxed it at that spin, aiming at forces under 0.05 eV/Å. Each method was then made self-consistent at that one structure and spin, from HSE06's orbitals. The contact term includes VASP's perturbative term for the core's polarisation at N and O, which VASP finds with a GGA's potential in every method. It leaves out the frozen core's polarisation at Si. The calculation is scalar-relativistic, with no spin–orbit coupling, and so has no g shift and no orbital term. It has no vibrations either. Nuclear spins, moments and abundances are from EasySpin's table, after Stone (IAEA INDC(NDS)-0658 and 0650).", "lab_check": "For nuclei other than transition-metal guests' own, the method passed its check against 73 measured couplings of 45 centres: HSE06's median error in a coupling's size was 7%, with 65 within 30%. DD-PBE0's was 7%, r²SCAN's 10% and PBEsol's 19%. HSE06's median error in 16 measured quadrupole couplings' sizes was 8%, and 58 of 71 centres had the point group of their source's model. Signs weren't checked, and many of the measured values were read from abstracts or from others' tables. Another 8 measured centres have no finished calculation.", "known_error": "In tests in HSE06 on a few centres, the largest coupling of the atom with the most spin changed by up to 7% in a cell twice as large (5 centres, in SiC, AlN, Si₃N₄ and HfO₂), by up to 3% with a higher cutoff and finer grids (9 centres), and by under 1% when relaxed further (10). In the first two of those tests, weaker couplings changed by up to 11% and 6%. All of those were at the Γ point. For five more centres in smaller cells of InGaZnO₄, In₂O₃ and ZnO, three of them at a mean-value point, the higher cutoff and finer grids changed none by over 4%. In narrower gaps the spin reaches further, and the errors are larger: for Se⁺ in Si, in PBEsol, 512 sites on a mesh changed the nearest Si's coupling by about 20%, and a weaker one by over a factor of two. Each PAW file was tested on a few small radicals or free ions, against all-electron X2C in PySCF in the same functional, with the coupling's operator by our own code. Each isotope below has VASP's error in a for the worst test with s-like spin, and for the worst with pure p or d spin, whose a comes from polarisation alone, where there was such a test. Those errors are percentages of the all-electron HSE06 value, and a positive one lies on the side away from zero. With p or d spin, much of r²SCAN's and PBEsol's difference from HSE06 in a is this error in the core's treatment, so b and the atoms' spins compare the functionals more fairly. The field gradients weren't tested in that way. Quadrupole couplings of B, Zn, Ga, Ge and In may be somewhat off. Searching 61 defects again, with three times the random moves, found a lower state at 7 of their 183 stable charges (4%).", "definitions": "Couplings are for H = S·A·I, with the state's whole spin S, and include the sign of the isotope's magnetic moment. The isotropic part a is the contact term. The axial part b is half of the dipolar principal value of largest size, so an axial tensor has a + 2b along its axis and a − b across it. At g = 2, 28.0 MHz splits a line by 1 mT. Vzz is the electric field gradient's principal value of largest size, and η is |Vxx − Vyy|/|Vzz|. In the methods other than HSE06, b and Vzz are from the principal values whose axes lie nearest to HSE06's. An atom's spin is the net spin, in electrons, of all the space that is nearer to it than to any other atom, so a vacancy's is shared among its neighbours. The parts by angular momentum are those within its PAW sphere, which misses much of a diffuse orbital and can take in some of a neighbour's. Places are in Å from the defect's middle. They and the axes are in the Cartesian frame of the primitive cell below. A small v is a vacancy.", "structure_in_HSE06": {"in_words": "One N lies 0.33 Å from a 2-fold site of O, with 1 H at 1.03 Å and 2 Si at 1.78 Å. One H lies between the sites, with 1 N at 1.03 Å. Those two atoms are 1.03 Å apart.", "atoms_as_element_x_y_z_spin": ["N 0.00 0.48 0.17 0.60", "H 0.00 -0.48 -0.17 0.03", "Si 1.70 1.03 0.18 -0.01", "Si -1.70 1.03 0.17 -0.01"]}, "spin_on_all_atoms_by_element": {"HSE06": {"H": 0.03, "N": 0.98, "O": 0.02, "Si": -0.03}, "DD-PBE0": {"H": 0.03, "N": 0.98, "O": 0.02, "Si": -0.03}, "r²SCAN": {"H": 0.02, "N": 0.96, "O": 0.05, "Si": -0.03}, "PBEsol": {"H": 0.02, "N": 0.92, "O": 0.07, "Si": -0.01}}, "isotopes": {"¹⁴N": {"I": "1", "γ/2π_MHz/T": 3.078, "Q_barn": 0.02044, "natural_abundance_percent": 99.632, "tests_on_radicals": {"with s-like spin": {"all_electron_a_in_HSE06_MHz": 127, "VASP's_error_percent": {"HSE06": 2, "r²SCAN": 13, "PBEsol": 5}}, "with pure p spin": {"all_electron_a_in_HSE06_MHz": 26.2, "VASP's_error_percent": {"HSE06": 6, "r²SCAN": 67, "PBEsol": 22}}, "VASP's_error_in_b_in_HSE06_percent": 3}}, "¹H": {"I": "1/2", "γ/2π_MHz/T": 42.577, "natural_abundance_percent": 99.9885, "tests_on_radicals": {"with s-like spin": {"all_electron_a_in_HSE06_MHz": 1440, "VASP's_error_percent": {"HSE06": 0, "r²SCAN": 1, "PBEsol": 0}}}}, "²⁹Si": {"I": "1/2", "γ/2π_MHz/T": -8.465, "natural_abundance_percent": 4.6832, "tests_on_radicals": {"with s-like spin": {"all_electron_a_in_HSE06_MHz": -416, "VASP's_error_percent": {"HSE06": 1, "r²SCAN": -5, "PBEsol": 2}}, "with pure p spin": {"all_electron_a_in_HSE06_MHz": -145, "VASP's_error_percent": {"HSE06": 3, "r²SCAN": -15, "PBEsol": 8}}, "VASP's_error_in_b_in_HSE06_percent": -1}}, "¹⁷O": {"I": "5/2", "γ/2π_MHz/T": -5.774, "Q_barn": -0.0256, "natural_abundance_percent": 0.038, "tests_on_radicals": {"with s-like spin": {"all_electron_a_in_HSE06_MHz": -275, "VASP's_error_percent": {"HSE06": 3, "r²SCAN": 15, "PBEsol": 6}}, "with pure p spin": {"all_electron_a_in_HSE06_MHz": -58.8, "VASP's_error_percent": {"HSE06": 5, "r²SCAN": 69, "PBEsol": 19}}, "VASP's_error_in_b_in_HSE06_percent": 2}}}, "about_the_shells": "No symmetry was imposed on the runs. The approximate point group has those of the crystal's operations that keep the nearby atoms within 0.07 Å (0.2 Å in a flexible network, if its bonds match), and the main spins and their couplings within 15%, in HSE06 or on a mesh if one was run. Spins and tensors are averaged over it, since the supercell and its k-point often have less symmetry than the defect. Where they split like nuclei by more than that, the group found is too low. A shell is the nuclei of one element that lie about as far from the defect's middle and whose principal values match within about 5% of the largest, by symmetry or by chance. Its values are their mean, and its place, neighbours and axis are those of one of them. Only the defect's own atoms, those with the most spin and the most strongly coupled are given, and none that lies nearly as close to the defect's image in the next cell. The values are for one frozen structure, whose spin can be gathered on fewer atoms than ESR finds. A real centre that hops or tunnels between like distortions shows their average, and one on another of the host's sites may differ.", "approximate_point_group": "Cs", "shells": [{"nucleus": "¹⁴N", "count": 1, "role": "the defect's own and the one with the most spin in HSE06", "place_Å": "0.00 0.48 0.17", "neighbours": "1 H at 1.03 Å and 2 Si at 1.78 Å", "spin_on_each_atom": {"HSE06": 0.603, "DD-PBE0": 0.658, "r²SCAN": 0.488, "PBEsol": 0.381}, "spin_in_its_sphere_in_HSE06": {"s": 0.017, "p": 0.433}, "isotropic_a_MHz": {"HSE06": 23.3, "DD-PBE0": 26.7, "r²SCAN": 30.8, "PBEsol": 9.53}, "core's_part_of_a_in_HSE06_MHz": -32.5, "axial_b_MHz": {"HSE06": 32.5, "DD-PBE0": 35.3, "r²SCAN": 26.7, "PBEsol": 20.0}, "principal_values_in_HSE06_MHz": [88.2, -9.28, -9.04], "axis_of_b_in_HSE06": "0.00 -0.34 0.94", "quadrupole_coupling_eQVzz/h_MHz": {"HSE06": -2.19, "DD-PBE0": -2.49, "r²SCAN": -1.69, "PBEsol": -0.99}, "η_in_HSE06": 0.82}, {"nucleus": "¹H", "count": 1, "role": "the defect's own", "place_Å": "0.00 -0.48 -0.17", "from_the_nearest_atom_with_the_most_spin_Å": 1.03, "neighbours": "1 N at 1.03 Å", "spin_on_each_atom": {"HSE06": 0.027, "DD-PBE0": 0.029, "r²SCAN": 0.02, "PBEsol": 0.02}, "spin_in_its_sphere_in_HSE06": {"s": -0.01, "p": 0.005}, "isotropic_a_MHz": {"HSE06": -41.9, "DD-PBE0": -47.0, "r²SCAN": -34.1, "PBEsol": -21.8}, "axial_b_MHz": {"HSE06": 21.7, "DD-PBE0": 23.7, "r²SCAN": 17.6, "PBEsol": 13.4}, "principal_values_in_HSE06_MHz": [-78.0, -49.0, 1.48], "axis_of_b_in_HSE06": "0.00 0.94 0.35"}, {"nucleus": "²⁹Si", "count": 2, "place_Å": "-1.70 1.03 0.17", "from_the_nearest_atom_with_the_most_spin_Å": 1.78, "neighbours": "4 N at 1.70 to 1.78 Å", "spin_on_each_atom": {"HSE06": -0.014, "DD-PBE0": -0.015, "r²SCAN": -0.014, "PBEsol": -0.007}, "spin_in_its_sphere_in_HSE06": {"s": -0.003, "p": -0.01, "d": -0.002}, "isotropic_a_MHz": {"HSE06": 27.8, "DD-PBE0": 29.8, "r²SCAN": 24.9, "PBEsol": 18.5}, "axial_b_MHz": {"HSE06": -0.47, "DD-PBE0": -0.53, "r²SCAN": -0.46, "PBEsol": -0.13}, "principal_values_in_HSE06_MHz": [28.6, 28.0, 26.9], "axis_of_b_in_HSE06": "0.25 0.95 0.21"}, {"nucleus": "¹⁴N", "count": 2, "place_Å": "-2.01 1.18 -1.49", "from_the_nearest_atom_with_the_most_spin_Å": 2.7, "neighbours": "3 Si at 1.70 to 1.74 Å", "spin_on_each_atom": {"HSE06": 0.123, "DD-PBE0": 0.111, "r²SCAN": 0.137, "PBEsol": 0.13}, "spin_in_its_sphere_in_HSE06": {"s": 0.005, "p": 0.089}, "isotropic_a_MHz": {"HSE06": 8.25, "DD-PBE0": 8.52, "r²SCAN": 10.7, "PBEsol": 6.12}, "core's_part_of_a_in_HSE06_MHz": -6.67, "axial_b_MHz": {"HSE06": 6.84, "DD-PBE0": 6.25, "r²SCAN": 7.4, "PBEsol": 6.62}, "principal_values_in_HSE06_MHz": [21.9, 1.46, 1.37], "axis_of_b_in_HSE06": "0.92 -0.37 0.10", "quadrupole_coupling_eQVzz/h_MHz": {"HSE06": -1.39, "DD-PBE0": -1.52, "r²SCAN": -1.15, "PBEsol": -1.14}, "η_in_HSE06": 0.08}, {"nucleus": "¹⁴N", "count": 2, "place_Å": "-2.53 -0.23 0.95", "from_the_nearest_atom_with_the_most_spin_Å": 2.74, "neighbours": "3 Si at 1.70 to 1.74 Å", "spin_on_each_atom": {"HSE06": 0.048, "DD-PBE0": 0.043, "r²SCAN": 0.057, "PBEsol": 0.057}, "spin_in_its_sphere_in_HSE06": {"s": 0.001, "p": 0.036}, "isotropic_a_MHz": {"HSE06": 1.66, "DD-PBE0": 1.8, "r²SCAN": 2.62, "PBEsol": 0.78}, "core's_part_of_a_in_HSE06_MHz": -2.73, "axial_b_MHz": {"HSE06": 2.83, "DD-PBE0": 2.57, "r²SCAN": 3.18, "PBEsol": 2.97}, "principal_values_in_HSE06_MHz": [7.32, -1.24, -1.08], "axis_of_b_in_HSE06": "0.98 -0.15 0.17", "quadrupole_coupling_eQVzz/h_MHz": {"HSE06": -1.78, "DD-PBE0": -1.84, "r²SCAN": -1.64, "PBEsol": -1.62}, "η_in_HSE06": 0.07}, {"nucleus": "²⁹Si", "count": 2, "place_Å": "1.58 2.69 -2.26", "from_the_nearest_atom_with_the_most_spin_Å": 3.64, "neighbours": "1 O at 1.62 Å and 3 N at 1.71 to 1.74 Å", "spin_on_each_atom": {"HSE06": -0.001, "DD-PBE0": 0.0, "r²SCAN": -0.001, "PBEsol": 0.0}, "spin_in_its_sphere_in_HSE06": {"s": -0.001, "p": -0.001}, "isotropic_a_MHz": {"HSE06": 5.07, "DD-PBE0": 4.66, "r²SCAN": 6.41, "PBEsol": 5.11}, "axial_b_MHz": {"HSE06": -0.15, "DD-PBE0": -0.17, "r²SCAN": -0.12, "PBEsol": -0.1}, "principal_values_in_HSE06_MHz": [5.34, 5.1, 4.77]}, {"nucleus": "¹⁷O", "count": 2, "place_Å": "-4.46 0.24 -2.00", "from_the_nearest_atom_with_the_most_spin_Å": 4.97, "neighbours": "2 Si at 1.61 to 1.63 Å", "spin_on_each_atom": {"HSE06": 0.005, "DD-PBE0": 0.004, "r²SCAN": 0.008, "PBEsol": 0.01}, "spin_in_its_sphere_in_HSE06": {"p": 0.004}, "isotropic_a_MHz": {"HSE06": -2.88, "DD-PBE0": -2.56, "r²SCAN": -3.94, "PBEsol": -3.25}, "core's_part_of_a_in_HSE06_MHz": 0.67, "axial_b_MHz": {"HSE06": -0.92, "DD-PBE0": -0.74, "r²SCAN": -1.44, "PBEsol": -1.69}, "principal_values_in_HSE06_MHz": [-4.72, -2.02, -1.88], "axis_of_b_in_HSE06": "0.59 0.79 0.19", "quadrupole_coupling_eQVzz/h_MHz": {"HSE06": -5.26, "DD-PBE0": -5.3, "r²SCAN": -4.97, "PBEsol": -4.89}, "η_in_HSE06": 0.09}, {"nucleus": "²⁹Si", "count": 2, "place_Å": "-2.89 -0.08 2.64", "from_the_nearest_atom_with_the_most_spin_Å": 3.84, "neighbours": "1 O at 1.62 Å and 3 N at 1.72 to 1.73 Å", "spin_on_each_atom": {"HSE06": 0.0, "DD-PBE0": 0.0, "r²SCAN": 0.0, "PBEsol": 0.001}, "isotropic_a_MHz": {"HSE06": 2.16, "DD-PBE0": 2.04, "r²SCAN": 2.69, "PBEsol": 2.08}, "axial_b_MHz": {"HSE06": -0.25, "DD-PBE0": -0.25, "r²SCAN": -0.24, "PBEsol": -0.22}, "principal_values_in_HSE06_MHz": [2.42, 2.4, 1.67], "axis_of_b_in_HSE06": "0.82 0.10 -0.57"}], "agreement_between_methods": {"about": "Each is against HSE06. The overlap is 1 − Σ|s − s′|/Σ(|s| + |s′|) over all atoms, and is 1 where their spins are the same. The counts and the mean are over the shells above that have a principal value of 5 MHz or more in HSE06, and the mean is of the changes' sizes, in the principal value whose axis lies nearest to that of HSE06's largest.", "DD-PBE0": {"overlap_of_the_atoms'_spins": 0.95, "shells_with_the_same_sign_of_a": "6 of 6", "same_strongest_shell": true, "mean_change_in_the_largest_principal_value_percent": 8}, "r²SCAN": {"overlap_of_the_atoms'_spins": 0.88, "shells_with_the_same_sign_of_a": "6 of 6", "same_strongest_shell": true, "mean_change_in_the_largest_principal_value_percent": 16}, "PBEsol": {"overlap_of_the_atoms'_spins": 0.78, "shells_with_the_same_sign_of_a": "6 of 6", "same_strongest_shell": true, "mean_change_in_the_largest_principal_value_percent": 24}}, "host_crystal": {"space_group": "Cmc2_1", "primitive_cell_Å": ["0.0000 0.0000 4.8559", "4.4423 2.7505 0.0000", "-4.4423 2.7505 0.0000"], "supercell_matrix": [[-2, 2, 1], [-2, -2, -1], [0, -2, 1]], "nearest_image_Å": 13.5}, "run_times": ["a rough start in PBEsol or PBEsol+U, an HSE06 relaxation, and the couplings in HSE06 and then in the three other methods, in VASP (161 atoms): 5,934 s on 16 vCPUs (AMD EPYC)."]}